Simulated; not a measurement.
{"formula": "NiRuSbO6", "space_group": "P-31c", "property": "electric field gradients and quadrupole couplings", "method": {"name": "r²SCAN+U (U = 2.4 eV on Ni)", "program": "our DFT code", "known_error": "In our tests on 74 crystals, none a known magnet or with a U, 83 quadrupole couplings lay typically 10% from the measured ones, but small ones can be far off, and in four salts with nearly degenerate d orbitals Fe's Mössbauer splittings were mostly 1.6 to 3 times too large."}, "notes": ["The gradients are for atoms at rest. Vzz is the tensor's principal value of largest size. A coupling is the size of eQVzz/h, for the isotope's tabulated quadrupole moment Q (Stone, IAEA, INDC(NDS)-0833, 2021).", "Spin–orbit coupling is left out, which can move the gradients at and beside Sb. In our tests it moved some heavy elements' by next to nothing, and Bi's in Bi₂Se₃ by over half.", "The gradient at Ni is less sure than the known error says. In our repeats of gradients over 0.3 × 10²¹ V/m² that passed our other checks, our DFT code's and VASP's sizes differed by over a quarter at 17 of 48 sites of Ni and 12 of 44 of Ir, against 4% of all others.", "The gradients are those of the magnetic state, whose order, uneven filling of the orbitals or slight distortion can give a site a gradient or an asymmetry that the structure's symmetry forbids. Where it makes a site's atoms differ, the largest is given. An NQR line leaves out the hyperfine field of that order, which would split it.", "The remaining notes are on the crystal's structure and ground state.", "The magnetic orders were compared without spin–orbit coupling, which is strong on Ru, and can change which is lowest.", "r²SCAN+U can choose the wrong magnetic order, or give one to a crystal that really has none."], "caution": "The crystal's structure or ground state is in some doubt; see the notes after the results.", "structure": {"cell": {"a": 5.118, "c": 8.76}, "sites": [["Ni", "2b", 0, 0, 0], ["Ru", "2c", "1/3", "2/3", 0.25], ["Sb", "2d", "2/3", "1/3", 0.25], ["O", "12i", 0.0057, 0.3515, 0.1302]], "relaxed_in": "r²SCAN+U (U = 2.4 eV on Ni)", "starting_structure": "a calculated one from the Alexandria database"}, "values": {"sites": {"Ni": {"Vzz_1e21_V_per_m2": -0.46, "asymmetry": 0.43, "isotope": "61Ni", "quadrupole_coupling_size_MHz": 1.81, "highest_NQR_line_MHz": 0.931}, "Ru": {"Vzz_1e21_V_per_m2": 1.98, "asymmetry": 0.07, "isotope": "101Ru", "quadrupole_coupling_size_MHz": 22.0, "highest_NQR_line_MHz": 6.59}, "Sb": {"Vzz_1e21_V_per_m2": 5.52, "asymmetry": 0.24, "Vzz_axis": "along c", "isotope": "121Sb", "quadrupole_coupling_size_MHz": 72.5, "highest_NQR_line_MHz": 21.5}, "O": {"Vzz_1e21_V_per_m2": -8.72, "asymmetry": 0.19, "isotope": "17O", "quadrupole_coupling_size_MHz": 5.4, "highest_NQR_line_MHz": 1.61}}}, "ground_state": {"method": "r²SCAN+U", "program": "our DFT code", "energy_above_hull_meV_per_atom": 93, "magnetic_order": "antiferromagnetic"}, "notes_on_the_results": {"notes": ["By Löwdin's projections, Sb's p orbital along the axis of Vzz holds 0.57 electrons, and the two across it 0.59 each on average. These counts move charge from anions to cations, so they compare only between sites with like neighbours, and to about 0.03 electron. In our tests an imbalance of under 0.2 electron followed the gradient poorly.", "The remaining notes are on the crystal's structure and ground state.", "The crystal has moments on Ru, which has no U, and in our tests on such compounds the gap in r²SCAN+U was typically a third of HSE06's."]}, "run_times": {"this_property": ["Our DFT code, r²SCAN+U single point with electric field gradients (36 atoms, 90 k-points, spin-polarised): 50 s on 16 vCPUs (AMD EPYC).", "Our DFT code, r²SCAN+U single point (36 atoms, 90 k-points, spin-polarised): 56 s on 16 vCPUs (AMD EPYC).", "Together these used 28 vCPU-minutes."]}}